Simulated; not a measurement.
{"series": "Core levels of the products of the adsorption of HfCl4 on fluorinated crystalline oxides", "what_changes": "the oxide", "about": "These values are gathered from the members' own records, and the series may have further members that aren't given here. A pair of members is compared in the methods that have both. The methods disagree on it if two put it in opposite orders, each by more than any stated margin, and it's otherwise too close to tell if one is within that margin. Signs are counted likewise. A percentage is null where the mean size is within the margin. Agreement between methods doesn't show that they're right.", "quantities": [{"quantity": "Hf 4f7/2 binding energy from the clean face's vacuum level, in eV", "methods_and_checks": ["Plane-wave PAW DFT in VASP 6.6.1, as the difference of total energies with and without a core hole, corrected on a surface for the hole's periodic images. Each functional takes the same structure, which r²SCAN+rVV10 in our DFT code relaxed, mostly from a learned potential's proposal. Each element's binding energies are tied to one measured line, so the functionals' agreement on their size shows little, and it's their changes between members that test them. The runs have a frozen core, and on our test molecules r²SCAN's 2p shifts of Al, Si, P and S were on average 6 to 7% larger than all-electron PySCF's, by up to 0.6 eV, and some metals' were off by as large a share or more. A small shift whose initial- and final-state parts nearly cancel can be off by a larger one. A member with unlike atoms of an element gives the sort that its note names. Unless the quantity names an element, that atom can be of another element from one member to the next, as the one that binds comes first. Outside metals each face has its own zero, its vacuum level, so a change of binding energy between faces includes that of their potentials, and spectra wouldn't show it as it stands. Members can differ in their site and coverage, and their own records have the known errors."], "members": [{"member": "fluorinated wurtzite ZnO(10-10), with 11.9 F per nm²", "note": "4f7/2 of Hf in Cl3Hf, bonded to 3 Cl, and to 2 F and O of the surface; its own record has a doubt; its sort is unchecked against measurements. Its energy was slow to settle, probably as electrons drifted into a level that the hole pulls down, so every functional's value may include some or all of that transfer.", "HSE06": 24.32, "PBEsol": 23.58}, {"member": "fluorinated β-Ga₂O₃(010), with 2.9 terminal F and 8.7 bridging F per nm²", "note": "4f7/2 of Hf in Cl3Hf, bonded to 3 Cl, and to 3 F of the surface; its sort is unchecked against measurements", "r²SCAN": 24.25, "HSE06": 24.3, "PBEsol": 23.79}]}, {"quantity": "shift from free HfCl4's Hf bonded to 4 Cl, in eV", "methods_and_checks": ["Plane-wave PAW DFT in VASP 6.6.1, as the difference of total energies with and without a core hole, corrected on a surface for the hole's periodic images. Each functional takes the same structure, which r²SCAN+rVV10 in our DFT code relaxed, mostly from a learned potential's proposal. Each element's binding energies are tied to one measured line, so the functionals' agreement on their size shows little, and it's their changes between members that test them. The runs have a frozen core, and on our test molecules r²SCAN's 2p shifts of Al, Si, P and S were on average 6 to 7% larger than all-electron PySCF's, by up to 0.6 eV, and some metals' were off by as large a share or more. A small shift whose initial- and final-state parts nearly cancel can be off by a larger one. A member with unlike atoms of an element gives the sort that its note names. Unless the quantity names an element, that atom can be of another element from one member to the next, as the one that binds comes first. Outside metals each face has its own zero, its vacuum level, so a change of binding energy between faces includes that of their potentials, and spectra wouldn't show it as it stands. Members can differ in their site and coverage, and their own records have the known errors."], "members": [{"member": "fluorinated wurtzite ZnO(10-10), with 11.9 F per nm²", "note": "4f7/2 of Hf in Cl3Hf, bonded to 3 Cl, and to 2 F and O of the surface; counted from free HfCl4's Hf bonded to 4 Cl; its own record has a doubt; its sort is unchecked against measurements. Its energy was slow to settle, probably as electrons drifted into a level that the hole pulls down, so every functional's value may include some or all of that transfer.", "HSE06": 0.05, "PBEsol": -0.31}, {"member": "fluorinated β-Ga₂O₃(010), with 2.9 terminal F and 8.7 bridging F per nm²", "note": "4f7/2 of Hf in Cl3Hf, bonded to 3 Cl, and to 3 F of the surface; counted from free HfCl4's Hf bonded to 4 Cl; its sort is unchecked against measurements", "r²SCAN": -0.02, "HSE06": 0.03, "PBEsol": -0.1}]}, {"quantity": "Cl 2p3/2 binding energy from the clean face's vacuum level, in eV", "methods_and_checks": ["Plane-wave PAW DFT in VASP 6.6.1, as the difference of total energies with and without a core hole, corrected on a surface for the hole's periodic images. Each functional takes the same structure, which r²SCAN+rVV10 in our DFT code relaxed, mostly from a learned potential's proposal. Each element's binding energies are tied to one measured line, so the functionals' agreement on their size shows little, and it's their changes between members that test them. The runs have a frozen core, and on our test molecules r²SCAN's 2p shifts of Al, Si, P and S were on average 6 to 7% larger than all-electron PySCF's, by up to 0.6 eV, and some metals' were off by as large a share or more. A small shift whose initial- and final-state parts nearly cancel can be off by a larger one. A member with unlike atoms of an element gives the sort that its note names. Unless the quantity names an element, that atom can be of another element from one member to the next, as the one that binds comes first. Outside metals each face has its own zero, its vacuum level, so a change of binding energy between faces includes that of their potentials, and spectra wouldn't show it as it stands. Members can differ in their site and coverage, and their own records have the known errors."], "members": [{"member": "fluorinated wurtzite ZnO(10-10), with 11.9 F per nm²", "note": "2p3/2 of Cl in Cl3Hf, bonded to Hf, and to Zn of the surface; its sort is unchecked against measurements", "r²SCAN": 205.87, "HSE06": 206.01, "PBEsol": 205.72}, {"member": "fluorinated β-Ga₂O₃(010), with 2.9 terminal F and 8.7 bridging F per nm²", "note": "2p3/2 of Cl, bonded to 2 Ga of the surface; its sort is unchecked against measurements", "r²SCAN": 205.97, "HSE06": 206.02, "PBEsol": 205.94}], "agreement": {"margin": 0.1, "all methods": {"on_each_member's_sign": {"agree": 2, "disagree": 0}, "on_each_pair's_order": {"agree": 0, "disagree": 0, "too_close_to_tell": 1}}, "HSE06 against r²SCAN": {"on_each_member's_sign": {"agree": 2, "disagree": 0}, "on_each_pair's_order": {"agree": 0, "disagree": 0, "too_close_to_tell": 1}, "mean_difference": 0.095, "mean_absolute_difference_as_percent_of_the_mean_size": 0.0, "mean_absolute_difference_in_changes_between_members_as_percent_of_their_mean_size": null}, "PBEsol against r²SCAN": {"on_each_member's_sign": {"agree": 2, "disagree": 0}, "on_each_pair's_order": {"agree": 0, "disagree": 0, "too_close_to_tell": 1}, "mean_difference": -0.09, "mean_absolute_difference_as_percent_of_the_mean_size": 0.0, "mean_absolute_difference_in_changes_between_members_as_percent_of_their_mean_size": null}}}, {"quantity": "shift from free HfCl4's Cl bonded to Hf, in eV", "methods_and_checks": ["Plane-wave PAW DFT in VASP 6.6.1, as the difference of total energies with and without a core hole, corrected on a surface for the hole's periodic images. Each functional takes the same structure, which r²SCAN+rVV10 in our DFT code relaxed, mostly from a learned potential's proposal. Each element's binding energies are tied to one measured line, so the functionals' agreement on their size shows little, and it's their changes between members that test them. The runs have a frozen core, and on our test molecules r²SCAN's 2p shifts of Al, Si, P and S were on average 6 to 7% larger than all-electron PySCF's, by up to 0.6 eV, and some metals' were off by as large a share or more. A small shift whose initial- and final-state parts nearly cancel can be off by a larger one. A member with unlike atoms of an element gives the sort that its note names. Unless the quantity names an element, that atom can be of another element from one member to the next, as the one that binds comes first. Outside metals each face has its own zero, its vacuum level, so a change of binding energy between faces includes that of their potentials, and spectra wouldn't show it as it stands. Members can differ in their site and coverage, and their own records have the known errors."], "members": [{"member": "fluorinated wurtzite ZnO(10-10), with 11.9 F per nm²", "note": "2p3/2 of Cl in Cl3Hf, bonded to Hf, and to Zn of the surface; counted from free HfCl4's Cl bonded to Hf; its sort is unchecked against measurements", "r²SCAN": -0.26, "HSE06": -0.14, "PBEsol": -0.41}, {"member": "fluorinated β-Ga₂O₃(010), with 2.9 terminal F and 8.7 bridging F per nm²", "note": "2p3/2 of Cl, bonded to 2 Ga of the surface; counted from free HfCl4's Cl bonded to Hf; its sort is unchecked against measurements", "r²SCAN": -0.16, "HSE06": -0.13, "PBEsol": -0.2}], "agreement": {"margin": 0.1, "all methods": {"on_each_member's_sign": {"agree": 2, "disagree": 0}, "on_each_pair's_order": {"agree": 0, "disagree": 0, "too_close_to_tell": 1}}, "HSE06 against r²SCAN": {"on_each_member's_sign": {"agree": 2, "disagree": 0}, "on_each_pair's_order": {"agree": 0, "disagree": 0, "too_close_to_tell": 1}, "mean_difference": 0.075, "mean_absolute_difference_as_percent_of_the_mean_size": 35.7, "mean_absolute_difference_in_changes_between_members_as_percent_of_their_mean_size": null}, "PBEsol against r²SCAN": {"on_each_member's_sign": {"agree": 2, "disagree": 0}, "on_each_pair's_order": {"agree": 0, "disagree": 0, "too_close_to_tell": 1}, "mean_difference": -0.095, "mean_absolute_difference_as_percent_of_the_mean_size": 45.2, "mean_absolute_difference_in_changes_between_members_as_percent_of_their_mean_size": null}}}, {"quantity": "shift from the substrate's own line, of a surface atom that the species has changed, in eV", "methods_and_checks": ["Plane-wave PAW DFT in VASP 6.6.1, as the difference of total energies with and without a core hole, corrected on a surface for the hole's periodic images. Each functional takes the same structure, which r²SCAN+rVV10 in our DFT code relaxed, mostly from a learned potential's proposal. Each element's binding energies are tied to one measured line, so the functionals' agreement on their size shows little, and it's their changes between members that test them. The runs have a frozen core, and on our test molecules r²SCAN's 2p shifts of Al, Si, P and S were on average 6 to 7% larger than all-electron PySCF's, by up to 0.6 eV, and some metals' were off by as large a share or more. A small shift whose initial- and final-state parts nearly cancel can be off by a larger one. A member with unlike atoms of an element gives the sort that its note names. Unless the quantity names an element, that atom can be of another element from one member to the next, as the one that binds comes first. Outside metals each face has its own zero, its vacuum level, so a change of binding energy between faces includes that of their potentials, and spectra wouldn't show it as it stands. Members can differ in their site and coverage, and their own records have the known errors."], "members": [{"member": "fluorinated wurtzite ZnO(10-10), with 11.9 F per nm²", "note": "1s of surface O bonded to 3 Zn, and to Hf of the species; its sort is unchecked against measurements", "r²SCAN": 0.33, "HSE06": 0.36, "PBEsol": 0.28}, {"member": "fluorinated β-Ga₂O₃(010), with 2.9 terminal F and 8.7 bridging F per nm²", "note": "2p3/2 of surface Ga bonded to 2 O and 2 F, and to Cl of the species; its sort is unchecked against measurements", "r²SCAN": 0.53, "HSE06": 0.51, "PBEsol": 0.49}], "agreement": {"margin": 0.1, "all methods": {"on_each_member's_sign": {"agree": 2, "disagree": 0}, "on_each_pair's_order": {"agree": 1, "disagree": 0}}, "HSE06 against r²SCAN": {"on_each_member's_sign": {"agree": 2, "disagree": 0}, "on_each_pair's_order": {"agree": 1, "disagree": 0}, "mean_difference": 0.005, "mean_absolute_difference_as_percent_of_the_mean_size": 5.8, "mean_absolute_difference_in_changes_between_members_as_percent_of_their_mean_size": 25.0}, "PBEsol against r²SCAN": {"on_each_member's_sign": {"agree": 2, "disagree": 0}, "on_each_pair's_order": {"agree": 1, "disagree": 0}, "mean_difference": -0.045, "mean_absolute_difference_as_percent_of_the_mean_size": 10.5, "mean_absolute_difference_in_changes_between_members_as_percent_of_their_mean_size": 5.0}}}]}